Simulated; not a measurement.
{"formula": "La2MnIr4Si3", "space_group": "P-4m2", "property": "orbital make-up of the electronic states", "method": {"name": "r²SCAN, with Löwdin's projections of the states", "program": "our DFT code", "known_error": "In our tests on 61 crystals, our DFT code and VASP agreed within 0.05 eV on a centre and 1 point on a share nine times in ten, but another choice of orbitals often changes a share by 10 to 60% of itself, and typically moves a centre by 0.1 eV, or by 0.3 for an early metal's d and 0.7 for a metal's p."}, "notes": ["Our DFT code projects the states on free atoms' orbitals, made orthogonal by Löwdin's method, and our own script averages over energy, so counts and shares are approximate.", "A shell's centre is the mean energy of the middle 80% of its filled states, over all its element's atoms, and its marks are the means around their 10% and 90% points. Its count includes its share of the bonds, so a formally empty shell has one too.", "Energies are from the Fermi level, and states are counted down to −12 eV, or −17 for La 5d and Si 3p. A shell may have gaps between its marks, so its centre is a mean and needn't be a level. Weight in a distant band can pull a mark far out, and the centre too.", "Densities of states are of both spins, and are converged to about 5%, except beside narrow peaks and in dips. Those at the Fermi level are averaged over about 0.1 eV, so beside a steep edge they take in its tail.", "The rest of the states lies in shells that aren't named, such as most elements' outer s, or in no orbital, as between the atoms. Most metals' empty p shells aren't projected on, so their neighbours' counts and shares take in part of that weight.", "The d shell of La is wide enough to take in part of the neighbours' states, so its weight in the filled states and at the Fermi level can be too high.", "The f shell of La is empty in the free atom, so its count is mixed in from other states, and its weight in the filled states and at the Fermi level depends much on the projection.", "These states are calculated without spin–orbit coupling, which would split Ir 5d.", "The remaining notes are on the crystal's structure and ground state.", "r²SCAN can give a metal moments that are too large, or that the real one lacks, and can choose the wrong order."], "values": {"filled_shells": {"La 5d": {"electrons_per_atom": 2.2, "centre_eV": -3.05, "lower_mark_eV": -7.6, "upper_mark_eV": -0.4}, "La 4f": {"electrons_per_atom": 0.2, "centre_eV": -2.26, "lower_mark_eV": -5.1, "upper_mark_eV": -0.3}, "Mn 3d": {"electrons_per_atom": 5.6, "centre_eV": -2.95, "lower_mark_eV": -4.6, "upper_mark_eV": -1.1}, "Ir 5d": {"electrons_per_atom": 8.1, "centre_eV": -3.24, "lower_mark_eV": -5.4, "upper_mark_eV": -1.4}, "Si 3p": {"electrons_per_atom": 2.8, "centre_eV": -4.08, "lower_mark_eV": -6.7, "upper_mark_eV": -0.8}}, "states_at_the_fermi_level_per_eV_per_atom": 0.53, "mean_states_per_eV_per_atom_in_ranges_from_the_fermi_level": {"−1.5 to 0 eV": 0.52, "−0.3 to 0 eV": 0.55, "0 to 0.3 eV": 0.45, "0 to 1.5 eV": 0.53}, "shares_at_the_fermi_level_percent": {"Ir 5d": 27, "La 5d": 26, "Si 3p": 23, "Mn 3d": 8, "La 4f": 3, "the rest": 13}, "states_at_the_fermi_level_per_eV_per_atom_of_its_element": {"La 5d": 0.7, "La 4f": 0.081, "Mn 3d": 0.41, "Ir 5d": 0.36, "Si 3p": 0.41}}, "structure": {"cell": {"a": 4.177, "c": 10.203}, "sites": [["La", "2g", 0, 0.5, 0.2488], ["Mn", "1a", 0, 0, 0], ["Ir", "1c", 0.5, 0.5, 0.5], ["Ir", "1d", 0, 0, 0.5], ["Ir", "2g", 0, 0.5, 0.866], ["Si", "1b", 0.5, 0.5, 0], ["Si", "2g", 0, 0.5, 0.6242]], "relaxed_in": "r²SCAN", "starting_structure": "a calculated one from the Alexandria database"}, "ground_state": {"method": "r²SCAN", "program": "our DFT code", "energy_above_hull_meV_per_atom": 0, "magnetic_order": "antiferromagnetic"}, "notes_on_the_results": {"notes": ["Within 1.5 eV of the Fermi level the density of states, per eV and atom and averaged over about 0.1 eV, is highest (0.90) at the lower end of that range. Within 1.5 eV of the Fermi level it is lowest (0.36) at −0.70 eV."]}, "run_times": {"this_property": ["Our DFT code, r²SCAN single point with density of states (20 atoms, 6×6×6 k-mesh, 12×12×12 k-mesh for the density of states, spin-polarised): 4.5 min on 16 vCPUs (AMD EPYC)."]}}